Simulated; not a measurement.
{"formula": "K3V5O14", "space_group": "P31m", "property": "refractive index and optical absorption", "method": {"name": "r²SCAN by independent particles, moved to HSE06's gap, without excitons, local fields, phonons or spin–orbit coupling", "program": "dft", "known_error": "In our tests on 54 crystals with direct gaps over 1.2 eV, it missed the refractive index measured below the gap by 3% on average, while Abbe numbers were about a quarter too high, and absorption near the edge was often only half the measured."}, "notes": ["The onsets share the error of HSE06's gap. In our tests on 25 oxides of early transition metals to which it gave 2 to 4 eV, HSE06 missed the measured gap, mostly an edge of absorption, by 0.4 eV on average, and was usually too wide.", "The remaining notes are on the crystal's structure and ground state.", "In our tests on thirteen oxides of pentavalent V, the gap in r²SCAN was from 13% narrower than the measured one to 30% wider, and more often wider."], "values": {"refractive_index_at_long_wavelengths": 2.04, "electronic_permittivity": 4.17, "refractive_index_at_589_nm": 2.14, "refractive_index_at_589_nm_by_polarisation": {"across c": 2.19, "along c": 2.03}, "birefringence_at_long_wavelengths": 0.099, "birefringence_at_589_nm": 0.166, "abbe_number": 13, "onset_of_direct_absorption_at_1_per_μm_eV": 3.61, "onset_above_band_gap_eV": 0.08, "onset_of_direct_absorption_at_10_per_μm_eV": 3.73, "direct_absorption_at_589_nm_per_μm": 0, "efficiency_of_an_ideal_solar_cell_0.5_μm_thick_by_direct_absorption_percent": 0.8}, "structure": {"cell": {"a": 8.645, "c": 5.063}, "sites": [["K", "3c", 0.3909, 0, 0], ["V", "2b", "1/3", "2/3", 0.4677], ["V", "3c", 0.7712, 0, 0.4791], ["O", "2b", "1/3", "2/3", 0.7893], ["O", "3c", 0.1685, 0, 0.4097], ["O", "3c", 0.7512, 0, 0.7929], ["O", "6d", 0.1684, 0.7071, 0.3498]], "relaxed_in": "r²SCAN", "starting_structure": "a measured one from the Crystallography Open Database"}, "ground_state": {"method": "r²SCAN", "program": "dft", "energy_above_hull_meV_per_atom": 0, "magnetic_order": "none"}, "notes_on_the_results": {"notes": ["Every transition is moved up by 1.11 eV, which makes the least direct gap 3.61 eV, as in HSE06. The band gap in HSE06 is 3.53 eV, and without phonons nothing is absorbed between the two.", "The transition across r²SCAN's least direct gap, at Γ, is weak: its Kane energy 2|p|²/m is 0.64 eV, as a mean over polarisations (0.96 across c and 0.00 along c). That is summed over the 2 transitions within about 0.03 eV of the lowest. The first transition at that point whose mean Kane energy is 1 eV or more lies 0.26 eV higher.", "Some polarisation reaches 1 per μm at 3.61 eV, and at 3.91 eV all of them do, a spread of 0.30 eV. By axis, it is first reached at 3.61 eV across c and 3.91 eV along c.", "Up to 11 eV, the mean ε₂, smoothed, has peaks of 6.2 at 3.9 eV, 4.8 at 5.5 eV and 4.8 at 8.8 eV."]}, "run_times": {"this_property": ["HSE06 single point with band energies (22 atoms, 45 k-points, bands at 4 k-points): 56 s on 16 vCPUs (AMD EPYC).", "r²SCAN single point with independent-particle optics, 2 runs (22 atoms, 81 k-points): 80 s (1 k-point for the optics, 58 empty bands) and 11 min (94 empty bands) on 4 vCPUs (AMD EPYC).", "Together these used 63 vCPU-minutes."]}}